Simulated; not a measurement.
{"formula": "NaPu2Cl8", "space_group": "P-1", "property": "magnetic ground state among collinear orders", "method": {"name": "r²SCAN+U (U = 1 eV on Pu)", "program": "dft", "known_error": "Our tests don't give its error for the magnetic order of a compound of Np or Pu, and it can choose the wrong order, or give one to a crystal that really has none."}, "notes": ["The moments are spins alone, and a site's is that within a sphere whose radius is about 0.4 of its atom's shortest bond.", "A label such as Cl2 counts that element's sites, in the structure's order.", "The values with spin–orbit coupling rest on a further run, with no atom moved and the spins started along c. All the others leave it out. A small change in an actinide's spin doesn't show that the coupling matters little.", "The moments on plutonium are the spins alone, without the orbital moment, which opposes the spin and is usually as large or larger. The real moments on plutonium, and their order, may be quite different, or they may vanish."], "caution": "Some of these results are doubtful; see the notes after them.", "values": {"magnetic_order": "ferromagnetic", "kind_of_order_is_decided_in_this_method": false, "net_moment_μB_per_formula_unit": 9.0, "magnetisation_T": 0.33, "site_moments_μB": {"Pu": 4.26, "Cl2": -0.03, "Cl4": -0.04, "Cl1": -0.03}, "with_spin_orbit": {"sizes_of_spin_moments_μB": {"Pu": 4.07}, "net_spin_moment_μB_per_formula_unit": 8.68}, "without_it_on_the_same_k_points": {"sizes_of_spin_moments_μB": {"Pu": 4.26}, "net_spin_moment_μB_per_formula_unit": 9.0}, "list_of_orders": [{"order": "parallel spins", "energy_meV_per_magnetic_atom": 0}, {"order": "spins opposed in none of the Pu–Pu pairs at 4.32 Å, none at 4.50 Å and 1/3 at 6.69 Å", "energy_meV_per_magnetic_atom": 0.1}, {"order": "spins opposed in none of the Pu–Pu pairs at 4.32 Å, all at 4.50 Å and none at 6.69 Å", "energy_meV_per_magnetic_atom": 1.1}, {"order": "spins opposed in none of the Pu–Pu pairs at 4.32 Å, all at 4.50 Å and 1/3 at 6.69 Å", "energy_meV_per_magnetic_atom": 1.1}, {"order": "spins opposed in all of the Pu–Pu pairs at 4.32 Å, none at 4.50 Å and 2/3 at 6.69 Å", "energy_meV_per_magnetic_atom": 1.6}]}, "structure": {"cell": {"a": 6.69, "b": 7.001, "c": 7.163, "alpha": 77.23, "beta": 83.9, "gamma": 76.65}, "sites": [["Na", "1a", 0, 0, 0], ["Pu", "2i", 0.3097, 0.3147, 0.435], ["Cl", "2i", 0.0615, 0.6978, 0.3505], ["Cl", "2i", 0.1367, 0.2549, 0.1567], ["Cl", "2i", 0.3621, 0.9538, 0.7025], ["Cl", "2i", 0.4257, 0.4413, 0.7341]], "relaxed_in": "r²SCAN+U (U = 1 eV on Pu)", "starting_structure": "a calculated one from the Alexandria database"}, "ground_state": {"method": "r²SCAN+U", "program": "dft", "energy_above_hull_meV_per_atom": 25}, "notes_on_the_results": {"notes": ["By their coarse meshes of k-points, the list's energies can be several meV off.", "The crystal's relaxation moved far from the starting structure.", "The crystal's relaxation began in space group C2/m with 11 atoms in the primitive cell, and didn't keep that symmetry.", "The magnetic order is undecided, since the lowest states are too close to rank with confidence. One of them has opposed spins and no net moment, and the values are for another.", "This is the lowest state found from 17 collinear starts. The list's distances and energies, per Pu, are from rougher runs with fewer k-points, on the structure relaxed from parallel spins. With the full k-points, and relaxed only where that promised a gain, the best other state lies 0.1 meV per Pu higher. The list leaves out further states, from +1.7 up.", "The electrons with a U may settle in several states, and this is the lowest that a search found in this cell. The orbitals with a U have less symmetry than the starting structure, and the atoms were free to follow. An order of f orbitals can distort a crystal far more here than it really does."]}}